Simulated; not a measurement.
{"what": "One He atom of 15 eV hits bare W(100), along the normal, as an ion from a plasma would", "aimed_at": "point 22 of an evenly scattered sequence", "series": "Other records change one of the energy, the projectile, the angle, the aim and the surface.", "method": "Born–Oppenheimer dynamics on r²SCAN forces from plane-wave PAW DFT in VASP, at a cutoff of 400 eV, with the PAW files W_sv_GW and He_GW, one k-point off Γ, Gaussian smearing of 0.2 eV and no dipole correction. Our script moved the atoms by velocity Verlet, with a varying time step. The slab was relaxed in r²SCAN, to forces of 0.04 eV/Å, and starts at rest, with no thermal or zero-point motion. The He arrives as a neutral atom with 15 eV far from the surface, and stands for an ion that has been neutralised on its way in. The atoms at the slab's back are on weak springs, with friction and a mass of at least 16 daltons, so that they take up the shock as a deep solid would. Atoms over 3.6 Å to the side of the first contact have a weaker friction, which takes up what would have spread sideways, unless the projectile has touched them or they're off their sites. Spin-polarised states are tried as atoms come loose, but only for H and for those with two or more unpaired electrons when free, and not always for fast ones, which can be taken out from 1 Å beyond a bond's length. If a trial's state is lower, and the atom or group that gains the moment is loose, that gets the difference back as motion, having been pulled back by too high a state. Otherwise the difference is lost. Whatever comes clear of the slab is taken out of the cell, and its energy is corrected for the rest of its way by calculating it and the slab apart. The run ends 60 fs after the last atom had 1 eV or was on its way out, or at a limit of time or steps. It goes on for up to 510 fs after the hardest collision while a halogen, or a projectile heavier than He, is driven in and most of the energy is potential, since it may then rebound. If a bond has changed, an atom other than H is over 2 Å from its place, or the slab has gained or lost an atom, it's then relaxed with its back held, which is a sudden quench.", "surface": "The slab was cut from the bulk crystal, with 7 atomic layers. The lowest 2 are held at the bulk's places. The cell is narrower than the usual one, in which the electrons converged too slowly. That should matter little, since He of this energy hardly moves W. For this impact it was thickened by 1.6 Å of its crystal. The cell is W₆₄, over 80 Å², and 11.1 Å thick. Here only 8 atoms count as its back, and the rest are free. In r²SCAN its top layer relaxed into the c(2×2) zigzag, with its atoms 0.28 Å to either side of their ideal places.", "known_errors": "This is one trajectory, and no yield or mean. The first collision changes smoothly with the aim and the energy, but what leaves and what damage stays can change wholly with a shift of a few tenths of an Å, as a real surface's vibrations would bring. The surface is undamaged, where one under a plasma is soon disordered. The electrons stay in their ground state, so an ion's neutralisation energy and any heating of the electrons are left out. The usual cells' sizes and frictions were tested with the learned potential NEP89 and a ZBL repulsion, on 780 impacts of Ar at 25 to 75 eV on 13 surfaces, against cells of about 800 to 1,500 atoms, which for the amorphous ones were wider but no deeper. The projectile's fate was the same in 97%, and the energy that it kept differed by a mean 0.4% of the impact's. Where either cell lost an atom off its top, both lost as many in about 70%. The counts of broken bonds differed by 28% of their mean. In r²SCAN this method passed our check against measured scattering and trapping of noble gases on Pt and W, which doesn't test damage or sputtering. For Xe of 4 to 14 eV on Pt(111), the 89 of 96 trajectories that left at the measured angles lost a mean 47% of their energy, against 53% measured at 800 K (Rettner, Barker and Bethune, Phys. Rev. Lett. 67, 2183 (1991), read off a later replot). Their mean error was 11% of the loss, and 34% of its larger changes, of which 94% had the right sign. That met the mark that we had set beforehand. Of He atoms of 8, 15 and 25 eV on W(100), in a narrower cell of 64 atoms with the c(2×2) reconstruction, 0 of 32, 4 of 32, 9 of 32 weren't reflected, which a thin slab and a short run overstate, against 1%, 6%, 20% measured (van Gorkum and Kornelsen, Radiat. Eff. 52, 25 (1980)). That met the mark that we had set beforehand.", "depths": "Depths count down from the host's top, which is the highest atom of its own elements in the slab at rest, outside any loose molecule, and are negative above that. Bonds are judged by distance.", "first_atoms_near_the_line_of_flight_in_r²SCAN": [{"atom": "W", "depth_Å": 0.0, "off_the_line_by_Å": 0.46, "bonded_to": "9 W", "its_shortest_bond_Å": 2.49, "Bader_charge_e": -0.11}, {"atom": "W", "depth_Å": 1.5, "off_the_line_by_Å": 1.8, "bonded_to": "13 W", "its_shortest_bond_Å": 2.49, "Bader_charge_e": 0.07}, {"atom": "W", "depth_Å": 3.1, "off_the_line_by_Å": 0.55, "bonded_to": "14 W", "its_shortest_bond_Å": 2.72, "Bader_charge_e": 0.02}, {"atom": "W", "depth_Å": 4.66, "off_the_line_by_Å": 1.78, "bonded_to": "14 W", "its_shortest_bond_Å": 2.71, "Bader_charge_e": 0.03}], "outcome_in_r²SCAN": "The He is reflected, and keeps 14.15 eV (94.3% of its energy). Nothing else leaves within 93 fs. No bond is left broken or new.", "the_trajectory_in_r²SCAN": {"fs": 93, "steps": 75, "the_projectile's_greatest_depth_Å": -0.98, "its_closest_approaches_Å": {"W": 1.13}, "what_came_clear": [{"what": "He", "through": "the top", "clear_after_fs": 30, "kinetic_energy_far_away_eV": 14.15, "degrees_from_the_normal": 49, "turned_by_degrees": 131, "cost_of_the_rest_of_its_way_when_taken_out_eV": -0.01}], "greatest_kinetic_energy_of_one_of_the_slab's_atoms_eV": {"W": {"in_the_trajectory": 0.87, "from_a_head-on_collision_of_two_free_atoms": 1.25}}, "where_the_energy_is_at_the_end_eV": {"the_motion_of_all_that_left": 14.15, "the_motion_of_all_that_stayed": 0.32, "potential_energy": 0.57, "taken_up_by_friction": 0.01, "lost_by_the_total's_error": -0.05}, "some_steps": {"columns": ["fs", "the projectile's depth, Å", "its kinetic energy, eV", "its nearest atom, Å", "the slab's kinetic energy, eV", "the potential energy, eV"], "rows": [[0.5, -3.47, 14.97, "W 3.50", 0.0, 0.02], [2.9, -2.82, 14.91, "W 2.86", 0.0, 0.09], [5.3, -2.17, 14.76, "W 2.22", 0.0, 0.24], [7.8, -1.52, 13.54, "W 1.59", 0.0, 1.43], [10.5, -1.0, 2.17, "W 1.13", 0.18, 12.79], [11.9, -1.02, 6.52, "W 1.24", 0.61, 7.87], [14.8, -1.39, 13.02, "W 1.89", 0.87, 1.17], [17.3, -1.8, 13.52, "W 2.50", 0.87, 0.68], [19.9, -2.21, 13.83, "W 2.78", 0.86, 0.38], [22.4, -2.63, 14.01, "W 3.16", 0.83, 0.23], [27.4, -3.48, 14.13, "W 3.57", 0.76, 0.17], [29.8, -3.9, 14.14, "W 3.92", 0.71, 0.2], [74.6, null, null, null, 0.29, 0.61]]}}, "the_hardest_collision": {"about": "The step with the greatest force on the projectile, before anything had left. Its potential energy counts from the slab at rest and the projectile far away, and is a single point in each method on r²SCAN's structures. ", "fs": 10.5, "depth_Å": -1.0, "nearest_atom": "W", "distance_Å": 1.13, "r²SCAN_force_eV_per_Å": 58.9, "the_projectile's_kinetic_energy_eV": 2.17, "potential_energy_eV": {"r²SCAN": 12.79, "r²SCAN+rVV10": 12.76, "PBEsol": 12.39, "RPBE": 13.15}, "the_methods'_spread": "0.76 eV, which is 5% of the impact's energy"}, "starting_structure": {"about": "36 atoms at and beneath the first contact, relaxed in r²SCAN. All places are in Cartesian Å, with x and y from the aim, and z from the host's top. The line of flight crosses x = y = 0 at z = 2.00.", "cell": [[0.0, 8.942, 0.0], [-8.942, -4.471, 0.0], [0.0, 0.0, 25.1]], "atoms": ["W 0.45 -0.02 0.00", "W -1.75 1.66 0.00", "W 2.72 1.66 0.00", "W -1.75 -2.82 0.00", "W 2.72 -2.81 0.00", "W -4.01 -0.02 0.00", "W 0.46 4.45 0.00", "W 4.93 -0.02 0.00", "W -1.76 -0.34 -1.50", "W 0.47 1.97 -1.50", "W 0.47 -2.50 -1.50", "W 2.71 -0.34 -1.50", "W -4.00 1.98 -1.50", "W -1.76 4.13 -1.50", "W -4.00 -2.49 -1.50", "W 2.71 4.13 -1.50", "W 0.47 -0.28 -3.10", "W -1.76 1.92 -3.10", "W -1.76 -2.55 -3.10", "W 2.71 1.92 -3.10", "W 2.71 -2.55 -3.10", "W -4.00 -0.28 -3.10", "W 0.47 4.19 -3.10", "W 4.94 -0.28 -3.10", "W -1.76 -0.30 -4.66", "W 0.47 1.94 -4.66", "W 0.47 -2.53 -4.66", "W 2.71 -0.29 -4.66", "W -4.00 1.94 -4.66", "W -1.76 4.17 -4.66", "W -4.00 -2.53 -4.66", "W 2.71 4.18 -4.66", "W 0.48 -0.29 -6.27", "W -1.76 1.94 -6.27", "W -1.76 -2.53 -6.27", "W 2.72 1.94 -6.27"]}, "run_times": ["r²SCAN relaxation in VASP, 3 runs (64 atoms): 2,251 to 3,655 s each on 32 vCPUs (AMD EPYC).", "single points of a free atom or molecule in VASP, in several spin states (r²SCAN) (1 atoms): 33 s on 16 vCPUs (AMD EPYC).", "a leg of a r²SCAN trajectory in VASP (65 atoms): 6,715 s on 32 vCPUs (AMD EPYC).", "single points in VASP (r²SCAN, r²SCAN+rVV10, PBEsol, RPBE), 2 runs (64 to 65 atoms): 1,292 to 1,335 s each on 32 vCPUs (Intel Xeon).", "single points of a free atom or molecule in VASP, in several spin states (r²SCAN, r²SCAN+rVV10, PBEsol, RPBE) (1 atoms): 79 s on 16 vCPUs (AMD EPYC).", "r²SCAN single point in VASP, with Bader's charges by critic2 (64 atoms): 726 s on 32 vCPUs (Intel Xeon)."]}